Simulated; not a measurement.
{"formula": "Mg2Sn3O8", "space_group": "C2/m", "property": "electric field gradients and quadrupole couplings", "method": {"name": "r²SCAN", "program": "dft", "known_error": "In our tests on 74 crystals, 83 quadrupole couplings of various elements lay typically 10% from the measured ones, and within 25% four times in five, though small ones can be far off."}, "notes": ["The gradients are for atoms at rest. Vzz is the tensor's principal value of largest size. A coupling is the size of eQVzz/h, for the isotope's tabulated quadrupole moment Q (Stone, IAEA, INDC(NDS)-0833, 2021). A site's number counts its element's sites in the structure's order.", "Spin–orbit coupling is left out, which can move the gradients at and beside Sn. In our tests it moved some heavy elements' by next to nothing, and Bi's in Bi₂Se₃ by over half.", "The remaining notes are on the crystal's structure and ground state.", "The gap in r²SCAN is typically 20 to 30% too narrow, by our tests."], "values": {"sites": {"Mg": {"Vzz_1e21_V_per_m2": 0.66, "asymmetry": 0.69, "Vzz_axis": "at 61° to its shortest bond (to O)", "isotope": "25Mg", "quadrupole_coupling_size_MHz": 3.17, "highest_NQR_line_MHz": 0.884}, "Sn1": {"Vzz_1e21_V_per_m2": -6.69, "asymmetry": 0.17}, "Sn2": {"Vzz_1e21_V_per_m2": 6.82, "asymmetry": 0.7}, "O1": {"Vzz_1e21_V_per_m2": -4.95, "asymmetry": 0.05, "isotope": "17O", "quadrupole_coupling_size_MHz": 3.06, "highest_NQR_line_MHz": 0.918}, "O2": {"Vzz_1e21_V_per_m2": -8.58, "asymmetry": 0.32, "isotope": "17O", "quadrupole_coupling_size_MHz": 5.31, "highest_NQR_line_MHz": 1.56}, "O3": {"Vzz_1e21_V_per_m2": -5.27, "asymmetry": 0.71, "isotope": "17O", "quadrupole_coupling_size_MHz": 3.26, "highest_NQR_line_MHz": 0.905}}}, "structure": {"cell": {"a": 10.017, "b": 6.127, "c": 5.353, "beta": 100.27}, "sites": [["Mg", "4i", 0.2951, 0, 0.9226], ["Sn", "2a", 0, 0, 0], ["Sn", "4h", 0, 0.2576, 0.5], ["O", "4i", 0.1046, 0, 0.364], ["O", "4i", 0.3946, 0, 0.6333], ["O", "8j", 0.124, 0.2271, 0.8625]], "relaxed_in": "r²SCAN", "starting_structure": "a calculated one from the Materials Project"}, "ground_state": {"method": "r²SCAN", "program": "dft", "energy_above_hull_meV_per_atom": 90, "magnetic_order": "none"}, "notes_on_the_results": {"notes": ["The remaining notes are on the crystal's structure and ground state.", "Another structure of this formula, one from the Materials Project in space group P6_3mc, lies 24 meV per atom below the crystal."]}, "run_times": {"this_property": ["r²SCAN single point with electric field gradients (13 atoms, 240 k-points): 13 s on 4 vCPUs (AMD EPYC)."]}}